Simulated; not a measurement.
{"formula": "Zr2ZnC", "space_group": "R-3m", "property": "electric field gradients and quadrupole couplings", "method": {"name": "r²SCAN", "program": "dft", "known_error": "In our tests on 74 crystals, 83 quadrupole couplings of various elements lay typically 10% from the measured ones, and within 25% four times in five, though small ones can be far off."}, "notes": ["The gradients are for atoms at rest. Vzz is the tensor's principal value of largest size. A coupling is the size of eQVzz/h, for the isotope's tabulated quadrupole moment Q (Stone, IAEA, INDC(NDS)-0833, 2021)."], "caution": "Some of these results are doubtful; see the notes after them.", "structure": {"cell": {"a": 3.322, "c": 20.945}, "sites": [["Zr", "6c", 0, 0, 0.2278], ["Zn", "3a", 0, 0, 0], ["C", "3b", 0, 0, 0.5]], "relaxed_in": "r²SCAN", "starting_structure": "a calculated one from the Alexandria database"}, "values": {"sites": {"Zr": {"Vzz_1e21_V_per_m2": 5.52, "asymmetry": 0.0, "isotope": "91Zr", "quadrupole_coupling_size_MHz": 23.5, "highest_NQR_line_MHz": 7.04}, "Zn": {"Vzz_1e21_V_per_m2": -7.61, "asymmetry": 0.0, "Vzz_axis": "along c", "isotope": "67Zn", "quadrupole_coupling_size_MHz": 22.4, "highest_NQR_line_MHz": 6.73}, "C": {"Vzz_1e21_V_per_m2": 0.15, "asymmetry": 0.0}}}, "ground_state": {"method": "r²SCAN", "program": "dft", "energy_above_hull_meV_per_atom": 57, "magnetic_order": "none"}, "notes_on_the_results": {"notes": ["At Zr and C, a coarser mesh of k-points may change the gradient by up to a quarter, or by 0.04 × 10²¹ V/m² where it is small.", "The remaining notes are on the crystal's structure and ground state.", "Another structure of this formula, one from Alexandria in space group Cmcm, lies 45 meV per atom below the crystal."]}, "run_times": {"this_property": ["r²SCAN single point with electric field gradients (4 atoms, 17,150 k-points): 21 s on 16 vCPUs (Intel Xeon).", "r²SCAN single point with electric field gradients (4 atoms, 6,250 k-points): 34 s on 4 vCPUs (Intel Xeon).", "Together these used 7.9 vCPU-minutes."]}}